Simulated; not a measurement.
{"layers_of": "CH3CH(CH2)CH3", "formula": "C4H9", "series": "Only the coverage changes.", "abbreviations": {"CH3CH(CH2)CH3": "isobutyl, C4H9"}, "face": "RhAl(110)", "about": "Part of a network of reactions for the thermal atomic layer deposition of RhAl on itself. The slab was cut from the crystal at rev-vdW-DF2's lattice (a = 2.990 Å), and is 6.4 Å thick, with its lowest 50% of atoms held and Al and Rh outermost. In rev-vdW-DF2 it had the lowest surface energy of 8 endings of 5 low-index faces that aren't polar, each in its smallest cell, at chemical potentials midway between those of the film's equilibria with its two neighbouring solids. In rev-vdW-DF2's tests of this slab with Cl, CO and an adatom, a finer k-mesh than the energies' moved an energy of adsorption by up to 0.04 eV (2.3%), a wider cell (where the site was the same) by 0.009 eV (0.5%), and more held layers by 0.06 eV (3.7%), where the percentages are of those energies' mean size.", "method": "Plane-wave PAW DFT in our DFT code. rev-vdW-DF2 made the structures and vibrations, from starts that learned potentials proposed, and r²SCAN+rVV10, optB88-vdW and RPBE are single points on those structures. optB88-vdW is close kin to rev-vdW-DF2, so their agreement shows little. RPBE has no dispersion, so it binds large fragments too weakly, to the slab and to each other. A star marks what is adsorbed. Energies are electronic, with no zero-point energy unless they say so. PET-MAD ran with D3 dispersion. The slab is Al32Rh32, with its lowest 32 atoms held, in a cell of 1.01 nm² by 25 Å, with a dipole correction. Its k-mesh is 2×2 shifted for structures and 3×3 for energies, which are extrapolated from a Gaussian smearing of 0.2 eV. Each energy had a search for lower electronic states. rev-vdW-DF2's also tested for a magnet, and the other methods have spin only where it found one. Each layer is the lowest that was found with every copy whole and touching the slab, and with no atom of the slab over about 1.8 Å from its site. It has to repeat with the cell, so an order that doesn't fit is missed. Copies may not come within bonding distance, of about 1.25 single bonds, except by metal, Si or B atoms, or as bare P. Nothing here tests a layer against breaking up, or against a compound of the film.", "known_errors": ["Against 9 binding energies of H, O and small molecules on Ru, Rh and Ir, derived from measurements, the mean absolute error was 0.33 eV (29% of the mean size) in rev-vdW-DF2, 0.49 (43%) in r²SCAN+rVV10, 0.33 (29%) in optB88-vdW and 0.29 (25%) in RPBE. In rev-vdW-DF2, all of them were too strong. RPBE's error is mostly that of NH₃ and two alkanes, which it binds too weakly or not at all. In rev-vdW-DF2, 7 differences between them of over 0.2 eV (0.61 on average) were 25% off, and 100% had the right sign. So rev-vdW-DF2 missed our pass mark (0.2 eV and 25%, with differences under 50% off and 85% right in sign). Trends between faces are barely tested. No measured case had a halogen, a precursor or a large ligand, or was on Mo or a compound.", "Against the 7 densest layers seen in vacuum on Ru and Rh, the mean absolute error was 0.10 of a layer (17% of the mean size) in rev-vdW-DF2, 0.14 (23%) in r²SCAN+rVV10, 0.10 (17%) in optB88-vdW and 0.08 (14%) in RPBE. Ours end where one more molecule binds by under 30 kT, partly at assumed temperatures, and Cl's and Br's were 56% and 31% too dense in rev-vdW-DF2, though slow sticking may limit the measured ones. Against 2 measured falls of binding with coverage on Ru, the mean absolute error was 0.18 eV (41% of the mean size) in rev-vdW-DF2, 0.15 (34%) in r²SCAN+rVV10, 0.18 (40%) in optB88-vdW and 0.07 (16%) in RPBE. So rev-vdW-DF2 met our pass mark (20% in the layers, and 0.2 eV and 50% in the falls). No measured case was of a large ligand, or on Mo or a compound.", "For 42 random fragments and faces, a search twice as long from another seed differed by 0.010 eV a copy on average over 216 counts (4% of their mean change with coverage), and 0.24 at worst, where no atom of the slab had moved by over 0.8 Å. Where one had, it was 0.037 eV a copy on average over 69 counts (11% of their mean change with coverage), and 0.23 at worst.", "In 54 random cases with no spin in the narrower cells, VASP's r²SCAN+rVV10 gave the changes in a copy's mean energy with coverage within 0.011 eV of this program's on average (2.4% of their mean size), and 0.05 eV at worst."], "search": "At each count the learned potential PET-MAD began 48 to 96 relaxations, of ordered and random arrangements and of changes to the lowest. Another learned potential also ranked the lowest, with short anneals. DFT relaxed up to 5 of each count, and a lower one may exist.", "reaction": "4 CH4(g) → CH3CH(CH2)CH3* + 3.5 H2(g)", "how_to_read": "A further copy's energy is the mean for those added since the row before. Structures have z from the clean slab's highest atom, and leave out H. Distances between copies leave out H.", "clean_face_in_rev-vdW-DF2": {"sides_Å": [[10.36, 0.0], [-3.45, 9.76]], "repeats_of_its_smallest_cell": 8, "work_function_eV": 5.05, "highest_atoms_Å": "Al 6.90 6.10 -2.19; Al 1.73 6.10 -2.19; Al 5.18 3.66 -2.19; Al 8.63 1.22 -2.19; Al 0.00 3.66 -2.19; Al 3.45 1.22 -2.19; Al 3.45 8.54 -2.19; Al -1.73 8.54 -2.19; Rh 4.32 6.10 -2.25; Rh -0.86 6.10 -2.25; Rh 2.59 3.66 -2.25; Rh 6.04 1.22 -2.25; Rh 7.77 3.66 -2.25; Rh 0.86 1.22 -2.25; Rh 0.86 8.54 -2.25; Rh 6.04 8.54 -2.25; Al 5.18 7.32 0.00; Al 0.00 7.32 0.00; Al 3.45 4.88 0.00; Al 6.91 2.44 0.00; Al -1.72 4.88 0.00; Al 1.73 2.44 0.00; Al 5.18 0.00 0.00; Al 0.00 0.00 0.00; Rh 6.04 4.88 -0.18; Rh 0.87 4.88 -0.19; Rh 4.32 2.44 -0.19; Rh 7.77 0.00 -0.19; Rh -0.86 2.44 -0.18; Rh 2.59 0.00 -0.19; Rh 2.59 7.32 -0.19; Rh -2.59 7.32 -0.19"}, "layers": [{"copies": 1, "per_nm²": 1.0, "each_further_copy_eV": {"rev-vdW-DF2": 2.28, "r²SCAN+rVV10": 2.52, "optB88-vdW": 2.26, "RPBE": 3.58, "range": "1.32 eV, 50% of their mean size (0.26 eV without RPBE)", "signs": "agree"}, "in_rev-vdW-DF2": {"copies_by_their_bonds": {"C to 1 Rh": 1}, "bonds_to_the_slab_Å": {"C–Rh": "2.20"}, "mean_bader_charge_e": -0.2, "work_function_eV": 4.66, "largest_move_of_a_slab_atom_Å": 0.14, "structure_Å": "C 0.93 4.91 2.15; C -0.31 4.54 2.97; C -0.62 3.05 2.98; C -0.13 5.03 4.42"}}, {"copies": 2, "per_nm²": 2.0, "each_further_copy_eV": {"rev-vdW-DF2": 2.27, "r²SCAN+rVV10": 2.54, "optB88-vdW": 2.21, "RPBE": 3.71, "range": "1.50 eV, 56% of their mean size (0.33 eV without RPBE)", "signs": "agree"}, "mean_of_all_copies_eV": {"rev-vdW-DF2": 2.28, "r²SCAN+rVV10": 2.53, "optB88-vdW": 2.24, "RPBE": 3.64}, "in_rev-vdW-DF2": {"copies_by_their_bonds": {"C to 1 Rh": 2}, "bonds_to_the_slab_Å": {"C–Rh": "2.20 to 2.21"}, "to_the_nearest_other_copy_Å": "4.06", "mean_bader_charge_e": -0.22, "work_function_eV": 4.48, "largest_move_of_a_slab_atom_Å": 0.15, "structure_Å": "C 0.89 4.50 2.12; C -0.14 3.50 2.70; C -1.32 4.21 3.35; C 0.53 2.52 3.67; C 4.36 9.81 2.17; C 3.13 9.43 2.99; C 2.85 7.94 3.02; C 3.31 9.94 4.43"}}, {"copies": 3, "per_nm²": 3.0, "each_further_copy_eV": {"rev-vdW-DF2": 2.11, "r²SCAN+rVV10": 2.36, "optB88-vdW": 2.02, "RPBE": 3.67, "range": "1.65 eV, 65% of their mean size (0.34 eV without RPBE)", "signs": "agree"}, "mean_of_all_copies_eV": {"rev-vdW-DF2": 2.22, "r²SCAN+rVV10": 2.48, "optB88-vdW": 2.16, "RPBE": 3.65}, "in_rev-vdW-DF2": {"copies_by_their_bonds": {"C to 1 Rh": 3}, "bonds_to_the_slab_Å": {"C–Rh": "2.20 to 2.21"}, "to_the_nearest_other_copy_Å": "3.70 to 4.07", "mean_bader_charge_e": -0.23, "work_function_eV": 4.27, "largest_move_of_a_slab_atom_Å": 0.13, "structure_Å": "C 4.65 2.31 2.12; C 4.61 0.99 2.90; C 3.22 0.39 3.00; C 5.20 1.20 4.30; C 0.82 4.85 2.15; C 2.03 5.30 2.97; C 2.22 6.81 3.01; C 1.90 4.76 4.41; C 7.67 7.46 2.14; C 6.42 7.05 2.94; C 6.21 5.54 3.00; C 6.51 7.62 4.36"}}, {"copies": 4, "per_nm²": 4.0, "each_further_copy_eV": {"rev-vdW-DF2": 2.17, "r²SCAN+rVV10": 2.4, "optB88-vdW": 2.02, "RPBE": 3.98, "range": "1.96 eV, 74% of their mean size (0.38 eV without RPBE)", "signs": "agree"}, "mean_of_all_copies_eV": {"rev-vdW-DF2": 2.21, "r²SCAN+rVV10": 2.46, "optB88-vdW": 2.13, "RPBE": 3.74}, "in_rev-vdW-DF2": {"copies_by_their_bonds": {"C to 1 Rh": 4}, "bonds_to_the_slab_Å": {"C–Rh": "2.20 to 2.21"}, "to_the_nearest_other_copy_Å": "3.60", "mean_bader_charge_e": -0.22, "work_function_eV": 4.26, "largest_move_of_a_slab_atom_Å": 0.16, "structure_Å": "C 6.23 4.79 2.15; C 4.99 4.54 3.03; C 4.55 3.08 3.03; C 5.30 4.97 4.47; C -0.75 9.88 2.17; C -0.85 8.64 3.06; C -2.22 7.97 3.03; C -0.53 9.04 4.51; C 4.42 9.88 2.17; C 4.33 8.63 3.06; C 2.97 7.96 3.02; C 4.64 9.04 4.51; C 1.04 4.79 2.15; C -0.19 4.54 3.02; C -0.63 3.08 3.03; C 0.11 4.98 4.47"}}, {"copies": 5, "per_nm²": 4.9, "each_further_copy_eV": {"rev-vdW-DF2": 3.76, "r²SCAN+rVV10": 3.85, "optB88-vdW": 3.68, "RPBE": 6.33, "range": "2.65 eV, 60% of their mean size (0.17 eV without RPBE)", "signs": "agree"}, "mean_of_all_copies_eV": {"rev-vdW-DF2": 2.52, "r²SCAN+rVV10": 2.74, "optB88-vdW": 2.44, "RPBE": 4.25}, "in_rev-vdW-DF2": {"copies_by_their_bonds": {"C to 1 Rh": 4, "C to 1 Al and 1 Rh": 1}, "bonds_to_the_slab_Å": {"C–Al": "2.23", "C–Rh": "2.20 to 2.37"}, "to_the_nearest_other_copy_Å": "3.15 to 3.40", "mean_bader_charge_e": -0.3, "work_function_eV": 4.12, "largest_move_of_a_slab_atom_Å": 0.17, "structure_Å": "C 3.80 3.31 1.94; C 4.81 3.11 3.09; C 5.24 1.69 3.43; C 4.29 3.77 4.38; C 6.42 7.28 1.84; C 6.19 6.25 2.96; C 5.78 6.98 4.25; C 7.38 5.34 3.24; C 6.22 12.30 2.13; C 5.08 11.83 3.04; C 4.87 10.33 3.02; C 5.36 12.28 4.49; C 2.85 7.21 2.13; C 1.65 6.92 3.05; C 1.13 5.49 3.01; C 2.02 7.27 4.50; C -0.63 9.88 2.17; C -1.64 9.59 3.29; C -1.69 10.71 4.35; C -1.25 8.31 4.02"}}, {"copies": 6, "per_nm²": 5.9, "each_further_copy_eV": {"rev-vdW-DF2": 5.75, "r²SCAN+rVV10": 5.85, "optB88-vdW": 5.71, "RPBE": 8.68, "range": "2.97 eV, 46% of their mean size (0.14 eV without RPBE)", "signs": "agree"}, "mean_of_all_copies_eV": {"rev-vdW-DF2": 3.06, "r²SCAN+rVV10": 3.25, "optB88-vdW": 2.98, "RPBE": 4.99}, "in_rev-vdW-DF2": {"copies_by_their_bonds": {"C to 1 Rh": 4, "C to 1 Al and 1 Rh": 1, "C to 1 Al and 1 Rh; H to 1 Al; H to 1 Rh": 1}, "bonds_to_the_slab_Å": {"C–Al": "2.19 to 2.29", "C–Rh": "2.20 to 2.43", "H–Al": "2.03", "H–Rh": "2.02"}, "to_the_nearest_other_copy_Å": "3.05 to 3.23", "mean_bader_charge_e": -0.3, "work_function_eV": 4.03, "largest_move_of_a_slab_atom_Å": 0.22, "structure_Å": "C 4.00 0.12 1.85; C 4.28 1.28 2.81; C 3.14 2.26 2.87; C 4.60 0.85 4.25; C 5.47 4.71 2.21; C 6.32 4.56 3.47; C 6.99 3.22 3.57; C 5.55 4.76 4.80; C 3.91 9.83 2.19; C 4.95 9.38 3.23; C 4.86 7.93 3.61; C 4.85 10.15 4.56; C 1.16 6.69 1.66; C 2.01 6.83 2.95; C 1.34 7.33 4.24; C 2.64 5.50 3.30; C -0.42 2.23 2.09; C 0.16 3.32 2.99; C -0.67 4.57 3.09; C 0.40 2.83 4.44; C -2.62 7.19 2.25; C -1.83 7.81 3.40; C -2.17 9.26 3.68; C -2.01 7.09 4.77"}}, {"copies": 7, "per_nm²": 6.9, "each_further_copy_eV": {"rev-vdW-DF2": 8.09, "r²SCAN+rVV10": 8.62, "optB88-vdW": 7.85, "RPBE": 10.6, "range": "2.75 eV, 31% of their mean size (0.77 eV without RPBE)", "signs": "agree"}, "mean_of_all_copies_eV": {"rev-vdW-DF2": 3.77, "r²SCAN+rVV10": 4.02, "optB88-vdW": 3.68, "RPBE": 5.79}, "in_rev-vdW-DF2": {"copies_by_their_bonds": {"C to 1 Al": 3, "C to 1 Al; H to 1 Rh": 1, "C to 1 Al and 1 Rh; H to 1 Al": 1, "C to 1 Rh": 1, "C to 1 Al and 1 Rh; H to 1 Rh": 1}, "bonds_to_the_slab_Å": {"C–Al": "2.08 to 2.54", "C–Rh": "2.17 to 2.19", "H–Al": "1.97", "H–Rh": "1.85 to 1.91"}, "to_the_nearest_other_copy_Å": "2.82 to 3.12", "mean_bader_charge_e": -0.49, "work_function_eV": 4.08, "largest_move_of_a_slab_atom_Å": 0.79, "structure_Å": "C 0.38 6.63 2.75; C -0.07 7.07 4.20; C -0.76 5.90 4.90; C 0.91 7.56 5.29; C 1.34 3.38 1.86; C 0.38 3.31 3.06; C -1.01 3.58 2.61; C 0.28 2.10 3.99; C 6.56 3.21 2.85; C 6.93 2.60 4.25; C 7.16 3.59 5.41; C 5.94 1.61 4.86; C 6.56 6.74 1.55; C 7.34 7.18 2.80; C 7.32 8.68 2.98; C 6.71 6.59 4.05; C 3.82 5.33 2.74; C 3.10 5.21 4.13; C 3.81 6.00 5.25; C 2.93 3.84 4.77; C 4.53 10.07 2.12; C 4.24 8.93 3.08; C 2.84 8.44 2.91; C 4.58 9.26 4.57; C 3.09 -0.36 1.95; C 2.93 0.84 2.86; C 4.03 1.80 2.53; C 3.05 0.50 4.36"}}, {"copies": 8, "per_nm²": 7.9, "mean_of_all_copies_eV": {"rev-vdW-DF2": 4.86, "r²SCAN+rVV10": 5.11, "optB88-vdW": 4.77, "RPBE": 7.0}, "in_rev-vdW-DF2": {"copies_by_their_bonds": {"C to 1 Al": 4, "C to 1 Al and 1 Rh; C to 1 Rh; H to 1 Rh": 2, "C to 1 Al; H to 1 Rh": 2}, "bonds_to_the_slab_Å": {"C–Al": "2.01 to 2.20", "C–Rh": "2.43 to 2.50", "H–Rh": "1.82 to 1.90"}, "to_the_nearest_other_copy_Å": "2.74 to 2.91", "mean_bader_charge_e": -0.65, "work_function_eV": 4.21, "largest_move_of_a_slab_atom_Å": 0.93, "structure_Å": "C 3.19 5.54 3.03; C 3.42 4.92 4.48; C 2.89 5.70 5.72; C 4.75 4.32 4.95; C 5.30 7.85 2.87; C 5.14 7.33 4.36; C 4.23 8.27 5.16; C 6.33 6.98 5.29; C -3.71 10.42 3.03; C -3.48 9.80 4.48; C -4.01 10.58 5.72; C -2.15 9.20 4.95; C 1.85 2.97 2.87; C 1.69 2.45 4.35; C 0.78 3.38 5.15; C 2.87 2.10 5.29; C 7.37 1.52 1.47; C 6.46 2.02 2.60; C 5.04 2.34 2.16; C 6.67 1.30 3.93; C 8.75 4.25 2.03; C 7.79 4.75 3.12; C 6.40 4.97 2.52; C 7.89 3.95 4.45; C 0.46 6.40 1.47; C -0.44 6.90 2.60; C -1.87 7.22 2.16; C -0.24 6.18 3.93; C 1.85 9.14 2.03; C 0.88 9.63 3.12; C -0.50 9.86 2.52; C 0.99 8.83 4.44"}}], "denser_layers": "The search stopped once further copies bound over 3.5 eV more weakly than a lone one on PET-MAD. Beyond 6 in the cell further copies bind over 3.5 eV more weakly than a lone one in rev-vdW-DF2, so those rows are forced packings. A real layer may saturate well before that, or take up more by rebuilding the face further.", "unevenness": "In rev-vdW-DF2 these counts lie above patches of a thinner and a denser layer: 2 (0.14 eV a cell). Either the copies gather into islands, or the denser layer rebuilds the face, or the cell or the search missed a lower arrangement.", "lower_structures": ["In rev-vdW-DF2, with 8 in the cell, a start in which two copies came within bonding distance ended 18.13 eV a cell lower, so that layer is at best metastable."], "whether_the_methods_agree_on_further_copies": {"margin_eV": 0.05, "on_each_member's_sign": {"agree": 7, "disagree": 0}, "on_each_pair's_order": {"agree": 15, "disagree": 4, "too_close_to_tell": 2}}, "doubts": ["Some of these results are doubtful; see the notes after them."], "notes_on_the_results": {"doubts": ["With 8 in the cell, atoms of the slab move by up to 0.9 Å, which the listed structures don't show. So those energies include a lifting of atoms or a rebuilding of the face, which wasn't searched for itself. They can lie several eV a cell above the lowest, so no further copy's energy is listed between such a row and the next."]}, "run_times": ["a search for a fragment's layers with the learned potential PET-MAD (168 atoms): 3,981 s on 16 vCPUs (AMD EPYC).", "anneals by molecular dynamics, and relaxations with a learned potential, and not DFT, 8 runs (77 to 168 atoms): 100 to 134 s each on one shared H100.", "relaxations with a learned potential, and not DFT, 8 runs (77 to 168 atoms): 1 to 8 s each on one shared H100.", "rev-vdW-DF2 relaxation of a slab in our DFT code, 35 runs (64 to 168 atoms): 21 to 1,152 s each on 16 vCPUs (AMD EPYC, Intel Xeon).", "rev-vdW-DF2 single point on a slab in our DFT code, with a search for lower electronic states, 10 runs (64 to 168 atoms): 12 to 384 s each on 16 vCPUs (AMD EPYC).", "r²SCAN+rVV10 single point on a slab in our DFT code, with a search for lower electronic states, 9 runs (64 to 168 atoms): 72 to 188 s each on 16 vCPUs (AMD EPYC).", "optB88-vdW single point on a slab in our DFT code, with a search for lower electronic states, 9 runs (64 to 168 atoms): 21 to 76 s each on 16 vCPUs (AMD EPYC).", "RPBE single point on a slab in our DFT code, with a search for lower electronic states, 9 runs (64 to 168 atoms): 18 to 47 s each on 16 vCPUs (AMD EPYC)."]}